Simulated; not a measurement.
{"compound": "Al(thf)Cl3", "formula": "C4H8AlCl3O", "g_per_mol": 205.4, "ligands_with_charges_guessed_from_their_bond_lengths": {"thf": "C1CCOC1, bound by 1 O in the start", "Cl": "[Cl-], bound by 1 Cl in the start"}, "crystal": "This packing is hypothetical. The start is the measured structure of Ga(thf)Cl3 (at 173 K, Scholz et al., 2002, doi:10.1107/S1600536802016100; COD 2201346), with its Ga replaced by Al. A real crystal of the compound, if there is one, may pack or join in another way, which would probably make it less volatile. As it's used here, it's in P2_1/m and is made of molecules, with 2 C4H8AlCl3O in a primitive cell.", "method": "Plane-wave PAW DFT in VASP 6.6.1, at 520 eV, without spin–orbit coupling. rev-vdW-DF2 relaxed the crystal, with its cell and in its starting symmetry unless a mode at Γ proved clearly unstable, and the free molecule. r²SCAN-D4, r²SCAN+rVV10 and, in all but the dearest crystals, PBE0-D4 are single points on those structures. The compound is taken to stay this crystal and to evaporate whole: melting, other crystal forms, the loss of a ligand and decomposition weren't calculated, so a value doesn't show that it can be sublimed. Each molecule is in a cube that keeps it over 9 Å from its images, with a dipole correction. The crystal's k-mesh is 3×3×2 for its energies, in a primitive cell of 6.1×7.1×10.3 Å. PBE0's exact exchange is cut off at 7 Å in both phases. No larger or smaller molecule was tried in the vapour. Every method shares rev-vdW-DF2's harmonic vibrations. The crystal has no thermal expansion or disorder, which overstates the entropy of sublimation and the pressure. The gas is ideal, with one conformer and any mirror image. Above its melting point the real pressure is the liquid's, which is lower. The vibrations come from finite differences, of 0.015 Å in the gas and 0.015 Å in the crystal, in a cell of 136 atoms at one k-point, with Phonopy and no dipole–dipole correction. Imaginary modes count as real, and none as under 8 cm⁻¹. By our own approximation, each group that can turn has a weak further spring, so that its entropy tends to a free rotor's and doesn't grow without limit.", "known_errors": ["In a check against measurements, rev-vdW-DF2 met our marks for enthalpies and temperatures, but missed our mark for changes between like compounds. They're mostly halides, carbonyls, cyclopentadienyls and β-diketonates, with no amide or alkoxide. Some vibrations, single points and gases' shapes were redone after its first scores.", "On 69 measured crystals the enthalpy's mean error was 13% in rev-vdW-DF2, 13% in r²SCAN-D4, 19% in r²SCAN+rVV10 and 11% in PBE0-D4, with biases of +8%, +3%, +17% and +3%. Part of that is the measurements', as two of one compound differ by 13% on average, in the 39 that have several. In rev-vdW-DF2 the change between 92 like pairs was off by 14 kJ/mol (81% of its mean size), with the right sign in 40 of the 53 changes of 10 kJ/mol or more.", "On 29, the kelvins at which a measured pressure is reached were off by 8%, 12%, 8% and 12%, in that order of methods, and the pressures by a mean 1.0, 1.6, 1.0 and 1.7 powers of ten. For the 16 metal-organics, hypothetical packings included, log10 of the calculated pressure over the measured one averaged +1.2, +1.9, +0.1 and +2.4, and 9 M(acac)3's entropies of sublimation were 12 to 20% too high, which r²SCAN+rVV10's high enthalpies offset.", "Hypothetical packings were off by 24% in 25 enthalpies and 15% in 6 temperatures, in rev-vdW-DF2. The worst temperature, ZrBr4's, was off by -44%.", "A second DFT program, our DFT code, repeated 44 early crystals' static energies on the same structures. It differed by a mean 1.5% in r²SCAN+rVV10, but was always lower in rev-vdW-DF2: by 4 to 7% for compounds with carbon, and by up to 18% for halides.", "In small crystals, 680 eV (six tested) or finer grids (five) moved the static energies by 0.6% at most. Another 3 Å on the least vacuum and the mesh's least repeat (eleven) moved them by up to 0.3%, or 2% in SbI3. A larger cell for the vibrations moved six crystals' entropies by up to 1.6%, and their lowest optical modes by up to 7%, but in 39 whose first cell had forces of over 0.04 eV/Å it moved the entropy by up to 6%, and in 17 of those a low mode by 10 to 58%. ", "For a random 30 early molecules of over 35 atoms, a longer search of the gas's shapes, from another seed, gained at most 0.6 kJ/mol (0.3% of the static energy). "], "spin": {"net_unpaired_electrons": "0", "about": "No other spin of the crystal's own molecule was calculated."}, "sublimation": [{"change": "Al(thf)Cl3, crystal → Al(thf)Cl3, gas", "static_energy_kJ_per_mol": {"rev-vdW-DF2": 105.0, "r²SCAN-D4": 96.3, "r²SCAN+rVV10": 105.8, "PBE0-D4": 99.1, "range": "9.5 kJ/mol, 9% of their mean size"}, "enthalpy_at_298_K_kJ_per_mol": {"rev-vdW-DF2": 100.4, "r²SCAN-D4": 91.7, "r²SCAN+rVV10": 101.2, "PBE0-D4": 94.5, "range": "9.5 kJ/mol, 10% of their mean size"}, "entropy_at_298_K_and_1_bar_J_per_mol_K": 202, "zero_point_change_kJ_per_mol": -1.9}], "vapour_pressure_over_the_crystal": {"°C": [25, 75, 125, 175], "log10_Pa": {"r²SCAN-D4": [1.8, 3.5, 4.8], "r²SCAN+rVV10": [-2.2, 0.3, 2.2, 3.7], "PBE0-D4": [-1.0, 1.3, 3.1, 4.5]}, "K_at_which_it_is_133_Pa_(1_Torr)": {"rev-vdW-DF2": 392, "r²SCAN-D4": 358, "r²SCAN+rVV10": 395, "PBE0-D4": 369, "range": "37 K, 10% of their mean size"}}, "parts_of_the_first_static_energy_kJ_per_mol": {"parting_the_rigid_molecules_in_rev-vdW-DF2": 114.4, "their_relaxing_in_the_gas_in_rev-vdW-DF2": -9.4, "the_D4_term_of_r²SCAN-D4": 41.1, "the_D4_term_of_PBE0-D4": 74.6}, "in_rev-vdW-DF2": {"mean_bonds_Å": {"relaxed_crystal": {"Al–Cl": 2.135, "Al–O": 1.841}, "gas": {"Al–Cl": 2.122, "Al–O": 1.893}}, "crystal": {"stability": "In its first symmetry it had an imaginary mode at Γ, so it was pushed along that and relaxed again. That lowered it by 3.7 kJ/mol, and every value is of this lower form, of which the measured one may be an average.", "density_g_per_cm3": 1.578, "short_contacts_between_molecules_Å": {"Cl···H": 2.72, "Cl···C": 3.61, "Cl···O": 3.39, "Cl···Al": 4.03}, "lowest_optical_modes_at_Γ_cm-1": "28 30 41 45 53 56 58 63 66 66 82 93", "space_group": "P2_1", "hall_symbol": "P 2yb", "cell_Å_and_degrees": [6.115, 10.317, 7.09, 90.0, 104.816, 90.0], "fractional_sites": "Cl 0.2587 0.7616 0.0570; Cl 0.8786 0.5768 0.2493; Cl 0.8627 0.9219 0.2631; Al 0.9316 0.7538 0.1120; O 0.7202 0.7516 0.8748; C 0.6317 0.8670 0.7512; C 0.6220 0.6296 0.7722; C 0.4291 0.8141 0.6010; C 0.5015 0.6751 0.5688; H 0.5933 0.9413 0.8488; H 0.7683 0.8996 0.6871; H 0.5070 0.5907 0.8545; H 0.7637 0.5629 0.7786; H 0.2779 0.8147 0.6583; H 0.3938 0.8716 0.4660; H 0.3558 0.6126 0.5043; H 0.6169 0.6746 0.4724"}, "gas": {"Al(thf)Cl3": {"search": "The learned potential OrbMol-v2 relaxed 16 shaken starts, with any groups turned, and no other isomer tried. DFT relaxed the shape that it has in the crystal's start, and the potential's lowest. The second ended lower, by 5.7 kJ/mol.", "ligand_atoms_at_bonding_distance": "Al has 3 Cl and 1 O", "dipole_D": 7.75, "symmetry_within_0.3_Å": {"symmetry_number": 1, "is_chiral": true}, "lowest_modes_cm-1": "29 38 85 98 130 135 152 218 242 264 327 406", "structure_Å": "Cl 1.810 0.967 -0.916; Cl 1.207 -1.413 1.697; Cl -0.467 1.791 1.720; Al 0.506 0.268 0.616; O -0.908 -0.463 -0.410; C -1.789 0.435 -1.205; C -0.750 -1.765 -1.110; C -1.948 -0.281 -2.535; C -1.869 -1.761 -2.134; H -2.728 0.524 -0.641; H -1.293 1.412 -1.268; H -0.813 -2.543 -0.341; H 0.248 -1.770 -1.575; H -2.894 -0.018 -3.026; H -1.118 -0.021 -3.209; H -2.815 -2.091 -1.676; H -1.643 -2.423 -2.981"}}}, "run_times": ["r²SCAN single point on a molecule, to choose its spin, in VASP (17 atoms): 45 s on 16 vCPUs (AMD EPYC).", "rev-vdW-DF2 relaxation of a crystal and its cell in VASP, 2 runs (34 atoms): 177 to 404 s each on 16 vCPUs (AMD EPYC).", "rev-vdW-DF2 force constants of a crystal by finite differences in VASP, 3 runs (136 atoms): 2,349 to 3,237 s each on 16 vCPUs (AMD EPYC).", "phonons and free energies from the force constants, in Phonopy, 2 runs (34 atoms): 2 s each on 4 vCPUs (AMD EPYC, Intel Xeon).", "single points on a crystal, up to r²SCAN+rVV10, in VASP (34 atoms): 116 s on 16 vCPUs (AMD EPYC).", "single points on a crystal, up to PBE0, in VASP (34 atoms): 793 s on 16 vCPUs (AMD EPYC).", "rev-vdW-DF2 single point on a molecule in its crystal's shape, in VASP (17 atoms): 63 s on 16 vCPUs (AMD EPYC).", "a search of a molecule's shapes, with the learned potential OrbMol-v2 (17 atoms): 24 s on 8 vCPUs (AMD EPYC).", "rev-vdW-DF2 relaxation of a molecule in VASP, 2 runs (17 atoms): 236 to 354 s each on 16 vCPUs (AMD EPYC).", "rev-vdW-DF2 force constants of a molecule by finite differences in VASP, 2 runs (17 atoms): 1,409 to 1,644 s each on 16 vCPUs (AMD EPYC).", "single points on a molecule, up to r²SCAN+rVV10, in VASP (17 atoms): 181 s on 16 vCPUs (Intel Xeon).", "single points on a molecule, up to PBE0, in VASP (17 atoms): 83 s on 16 vCPUs (AMD EPYC)."]}